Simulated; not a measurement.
{"series": "recombinative desorption, as the reaction changes (crystal: Ge; face: (111)-2×2 with adatoms; cover of the other sites: none; site: an adatom and the nearest rest atom)", "what_changes": "the reaction", "about": "These values are gathered from the members' own records, and the series may have further members that aren't given here. A pair of members is compared in the methods that have both. The methods disagree on it if two put it in opposite orders, each by more than any stated margin, and it's otherwise too close to tell if one is within that margin. Signs are counted likewise. A percentage is null where the mean size is within the margin. Agreement between methods doesn't show that they're right.", "quantities": [{"quantity": "the barrier from the lowest earlier minimum on the surface to the saddle, in eV", "methods_and_checks": ["Plane-wave PAW DFT on slabs in the DFT code, with no zero-point terms. A learned potential proposed the structures, r²SCAN+rVV10 converged them, and any other method is a single point on those. This sort of step missed our check against measurements. Against 6 measured barriers to the desorption of H₂ from Si, Ge and diamond, and of HCl and HBr from Ge, with zero-point terms added and the lowest of our mechanisms for each, r²SCAN+rVV10 was off by 0.33 eV on average (15% of their mean size), and too high in 4. On the same structures the error was 0.34 eV (15%) in HSE06-D3(BJ), 0.43 eV (19%) in rev-vdW-DF2, 0.49 eV (21%) in RPBE. Of 8 differences over 0.3 eV between those cases, r²SCAN+rVV10 had the right sign in 8, and was off by 0.63 eV (39%) on average. Most of the references rest on desorption peaks with an assumed prefactor, and are uncertain by about 15%. The largest misses, on diamond, are each for one mechanism. RPBE has no dispersion term, so can put a state that dispersion binds, as it does a large adsorbed molecule, far too high. The methods' agreement is therefore also counted without it."], "members": [{"member": "Br* + H* → HBr(g), at an adatom and the nearest rest atom (Ge–Br and Ge–H)", "note": "The path rises with no saddle."}, {"member": "CH₃* + H* → CH₄(g), at an adatom and the nearest rest atom (Ge–CH₃ and Ge–H)", "r²SCAN+rVV10": 2.3, "HSE06-D3(BJ)": 2.43, "rev-vdW-DF2": 1.99, "RPBE": 2.22}, {"member": "Cl* + H* → HCl(g), at an adatom and the nearest rest atom (Ge–Cl and Ge–H)", "r²SCAN+rVV10": 1.27, "HSE06-D3(BJ)": 1.37, "rev-vdW-DF2": 1.01, "RPBE": 1.17}, {"member": "F* + H* → HF(g), at an adatom and the nearest rest atom (Ge–F and Ge–H)", "r²SCAN+rVV10": 1.36, "HSE06-D3(BJ)": 1.46, "rev-vdW-DF2": 1.11, "RPBE": 1.29}, {"member": "H* + H* → H₂(g), at an adatom and the nearest rest atom (Ge–H and Ge–H)", "note": "Other bonds changed too, so its value isn't this step's."}, {"member": "I* + H* → HI(g), at an adatom and the nearest rest atom (Ge–I and Ge–H)", "note": "The path rises with no saddle."}], "agreement": {"margin": 0.03, "all methods but RPBE": {"on_each_member's_sign": {"agree": 3, "disagree": 0}, "on_each_pair's_order": {"agree": 3, "disagree": 0}}, "all methods": {"on_each_member's_sign": {"agree": 3, "disagree": 0}, "on_each_pair's_order": {"agree": 3, "disagree": 0}}, "HSE06-D3(BJ) against r²SCAN+rVV10": {"on_each_member's_sign": {"agree": 3, "disagree": 0}, "on_each_pair's_order": {"agree": 3, "disagree": 0}, "mean_difference": 0.11, "mean_absolute_difference_as_percent_of_the_mean_size": 6.7, "mean_absolute_difference_in_changes_between_members_as_percent_of_their_mean_size": 2.9}, "rev-vdW-DF2 against r²SCAN+rVV10": {"on_each_member's_sign": {"agree": 3, "disagree": 0}, "on_each_pair's_order": {"agree": 3, "disagree": 0}, "mean_difference": -0.273, "mean_absolute_difference_as_percent_of_the_mean_size": 16.6, "mean_absolute_difference_in_changes_between_members_as_percent_of_their_mean_size": 5.8}, "RPBE against r²SCAN+rVV10": {"on_each_member's_sign": {"agree": 3, "disagree": 0}, "on_each_pair's_order": {"agree": 3, "disagree": 0}, "mean_difference": -0.0833, "mean_absolute_difference_as_percent_of_the_mean_size": 5.1, "mean_absolute_difference_in_changes_between_members_as_percent_of_their_mean_size": 2.9}}}, {"quantity": "the largest rise on the whole way from the reactants to the products, any desorption included, in eV", "methods_and_checks": ["Plane-wave PAW DFT on slabs in the DFT code, with no zero-point terms. A learned potential proposed the structures, r²SCAN+rVV10 converged them, and any other method is a single point on those. This sort of step missed our check against measurements. Against 6 measured barriers to the desorption of H₂ from Si, Ge and diamond, and of HCl and HBr from Ge, with zero-point terms added and the lowest of our mechanisms for each, r²SCAN+rVV10 was off by 0.33 eV on average (15% of their mean size), and too high in 4. On the same structures the error was 0.34 eV (15%) in HSE06-D3(BJ), 0.43 eV (19%) in rev-vdW-DF2, 0.49 eV (21%) in RPBE. Of 8 differences over 0.3 eV between those cases, r²SCAN+rVV10 had the right sign in 8, and was off by 0.63 eV (39%) on average. Most of the references rest on desorption peaks with an assumed prefactor, and are uncertain by about 15%. The largest misses, on diamond, are each for one mechanism. RPBE has no dispersion term, so can put a state that dispersion binds, as it does a large adsorbed molecule, far too high. The methods' agreement is therefore also counted without it."], "members": [{"member": "Br* + H* → HBr(g), at an adatom and the nearest rest atom (Ge–Br and Ge–H)", "note": "No saddle was found.", "r²SCAN+rVV10": 1.64, "HSE06-D3(BJ)": 1.71, "rev-vdW-DF2": 1.32, "RPBE": 1.15}, {"member": "CH₃* + H* → CH₄(g), at an adatom and the nearest rest atom (Ge–CH₃ and Ge–H)", "r²SCAN+rVV10": 2.3, "HSE06-D3(BJ)": 2.43, "rev-vdW-DF2": 1.99, "RPBE": 2.22}, {"member": "Cl* + H* → HCl(g), at an adatom and the nearest rest atom (Ge–Cl and Ge–H)", "r²SCAN+rVV10": 1.46, "HSE06-D3(BJ)": 1.5, "rev-vdW-DF2": 1.14, "RPBE": 1.17}, {"member": "F* + H* → HF(g), at an adatom and the nearest rest atom (Ge–F and Ge–H)", "r²SCAN+rVV10": 1.36, "HSE06-D3(BJ)": 1.46, "rev-vdW-DF2": 1.11, "RPBE": 1.29}, {"member": "H* + H* → H₂(g), at an adatom and the nearest rest atom (Ge–H and Ge–H)", "note": "Other bonds changed too, so its value isn't this step's."}, {"member": "I* + H* → HI(g), at an adatom and the nearest rest atom (Ge–I and Ge–H)", "note": "No saddle was found.", "r²SCAN+rVV10": 1.75, "HSE06-D3(BJ)": 1.86, "rev-vdW-DF2": 1.42, "RPBE": 1.24}], "agreement": {"margin": 0.03, "all methods but RPBE": {"on_each_member's_sign": {"agree": 5, "disagree": 0}, "on_each_pair's_order": {"agree": 9, "disagree": 0, "too_close_to_tell": 1}}, "all methods": {"on_each_member's_sign": {"agree": 5, "disagree": 0}, "on_each_pair's_order": {"agree": 6, "disagree": 3, "too_close_to_tell": 1}}, "HSE06-D3(BJ) against r²SCAN+rVV10": {"on_each_member's_sign": {"agree": 5, "disagree": 0}, "on_each_pair's_order": {"agree": 10, "disagree": 0}, "mean_difference": 0.09, "mean_absolute_difference_as_percent_of_the_mean_size": 5.3, "mean_absolute_difference_in_changes_between_members_as_percent_of_their_mean_size": 10.1}, "rev-vdW-DF2 against r²SCAN+rVV10": {"on_each_member's_sign": {"agree": 5, "disagree": 0}, "on_each_pair's_order": {"agree": 9, "disagree": 0, "too_close_to_tell": 1}, "mean_difference": -0.306, "mean_absolute_difference_as_percent_of_the_mean_size": 18.0, "mean_absolute_difference_in_changes_between_members_as_percent_of_their_mean_size": 7.8}, "RPBE against r²SCAN+rVV10": {"on_each_member's_sign": {"agree": 5, "disagree": 0}, "on_each_pair's_order": {"agree": 6, "disagree": 3, "too_close_to_tell": 1}, "mean_difference": -0.288, "mean_absolute_difference_as_percent_of_the_mean_size": 16.9, "mean_absolute_difference_in_changes_between_members_as_percent_of_their_mean_size": 59.4}}}, {"quantity": "the reaction energy, in eV", "methods_and_checks": ["Plane-wave PAW DFT on slabs in the DFT code, with no zero-point terms. A learned potential proposed the structures, r²SCAN+rVV10 converged them, and any other method is a single point on those. This sort of step missed our check against measurements. Against 6 measured barriers to the desorption of H₂ from Si, Ge and diamond, and of HCl and HBr from Ge, with zero-point terms added and the lowest of our mechanisms for each, r²SCAN+rVV10 was off by 0.33 eV on average (15% of their mean size), and too high in 4. On the same structures the error was 0.34 eV (15%) in HSE06-D3(BJ), 0.43 eV (19%) in rev-vdW-DF2, 0.49 eV (21%) in RPBE. Of 8 differences over 0.3 eV between those cases, r²SCAN+rVV10 had the right sign in 8, and was off by 0.63 eV (39%) on average. Most of the references rest on desorption peaks with an assumed prefactor, and are uncertain by about 15%. The largest misses, on diamond, are each for one mechanism. RPBE has no dispersion term, so can put a state that dispersion binds, as it does a large adsorbed molecule, far too high. The methods' agreement is therefore also counted without it."], "members": [{"member": "Br* + H* → HBr(g), at an adatom and the nearest rest atom (Ge–Br and Ge–H)", "r²SCAN+rVV10": 1.64, "HSE06-D3(BJ)": 1.71, "rev-vdW-DF2": 1.32, "RPBE": 1.15}, {"member": "CH₃* + H* → CH₄(g), at an adatom and the nearest rest atom (Ge–CH₃ and Ge–H)", "r²SCAN+rVV10": 0.27, "HSE06-D3(BJ)": 0.35, "rev-vdW-DF2": -0.08, "RPBE": -0.25}, {"member": "Cl* + H* → HCl(g), at an adatom and the nearest rest atom (Ge–Cl and Ge–H)", "r²SCAN+rVV10": 1.46, "HSE06-D3(BJ)": 1.5, "rev-vdW-DF2": 1.14, "RPBE": 0.98}, {"member": "F* + H* → HF(g), at an adatom and the nearest rest atom (Ge–F and Ge–H)", "r²SCAN+rVV10": 1.2, "HSE06-D3(BJ)": 1.12, "rev-vdW-DF2": 0.87, "RPBE": 0.74}, {"member": "H* + H* → H₂(g), at an adatom and the nearest rest atom (Ge–H and Ge–H)", "note": "Its own record lists a doubt.", "r²SCAN+rVV10": 0.56, "HSE06-D3(BJ)": 0.66, "rev-vdW-DF2": 0.19, "RPBE": 0.15}, {"member": "I* + H* → HI(g), at an adatom and the nearest rest atom (Ge–I and Ge–H)", "r²SCAN+rVV10": 1.75, "HSE06-D3(BJ)": 1.86, "rev-vdW-DF2": 1.42, "RPBE": 1.24}], "agreement": {"margin": 0.03, "all methods but RPBE": {"on_each_member's_sign": {"agree": 5, "disagree": 1}, "on_each_pair's_order": {"agree": 15, "disagree": 0}}, "all methods": {"on_each_member's_sign": {"agree": 5, "disagree": 1}, "on_each_pair's_order": {"agree": 15, "disagree": 0}}, "HSE06-D3(BJ) against r²SCAN+rVV10": {"on_each_member's_sign": {"agree": 6, "disagree": 0}, "on_each_pair's_order": {"agree": 15, "disagree": 0}, "mean_difference": 0.0533, "mean_absolute_difference_as_percent_of_the_mean_size": 7.0, "mean_absolute_difference_in_changes_between_members_as_percent_of_their_mean_size": 10.5}, "rev-vdW-DF2 against r²SCAN+rVV10": {"on_each_member's_sign": {"agree": 5, "disagree": 1}, "on_each_pair's_order": {"agree": 15, "disagree": 0}, "mean_difference": -0.337, "mean_absolute_difference_as_percent_of_the_mean_size": 29.4, "mean_absolute_difference_in_changes_between_members_as_percent_of_their_mean_size": 3.1}, "RPBE against r²SCAN+rVV10": {"on_each_member's_sign": {"agree": 5, "disagree": 1}, "on_each_pair's_order": {"agree": 15, "disagree": 0}, "mean_difference": -0.478, "mean_absolute_difference_as_percent_of_the_mean_size": 41.7, "mean_absolute_difference_in_changes_between_members_as_percent_of_their_mean_size": 6.5}}}]}